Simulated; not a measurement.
{"title": "the dangling bond of (*Si)₃Si• taking F from ClF₃, on Si(111), with one H on each top Si atom", "sort": "a dangling bond's halogenation", "process": "chemical etching, by neutral molecules or atoms in a vacuum, with no ions, light or solvent", "equation": "(*Si)₃Si• + ClF₃(g) → (*Si)₃SiF + ClF₂(g)", "notation": "A star marks an atom that is bound to the rest of the solid, a dot a dangling bond, and (g) one molecule or atom in the gas.", "surface": "Si(111), with one H on each top Si atom. On the reacting Si atom, H was taken off, which leaves a dangling bond.", "molecules": ["ClF₃, chlorine trifluoride"], "series": [{"series": "A dangling bond takes a halogen from a molecule (the surface: Si(111), with one H on each top Si atom; the site: 1; the atom's end groups: none; the atom's bonds to the solid: 3)", "what_changes": "the etchant", "here": "ClF₃"}, {"series": "A dangling bond takes a halogen from a molecule (the etchant: ClF₃; the atom's end groups: none; the atom's bonds to the solid: 3)", "what_changes": "the surface and its site", "here": "Si(111), with one H on each top Si atom; site 1; (*Si)₃Si"}], "method": {"slab": "The slab was cut from the bulk crystal, with 3 bilayers and an H-capped back. The lowest bilayer and its H are held. For this record DFT relaxed all but the 27 held atoms of the slab's 71 (Si₅₄H₁₇), in a periodic cell of 11.53 by 11.53 Å at 120° (1.15 nm²) that is 27.5 Å high. The cell's sides and the held atoms' places were set beforehand, with our DFT code, another plane-wave PAW code.", "dft": "Plane-wave PAW DFT in VASP 6.6.1, with a cutoff of 500 eV, a 2×2 mesh of k-points shifted from Γ by 0.5 and 0.5 of a step, Gaussian smearing of 0.01 eV and a dipole correction. Each gas is one molecule in a box, at the same cutoff. The PAW datasets are VASP's Cl_h, F_GW_new, H_GW and Si, whose projectors are applied in real space on slabs. Structures were converged on r²SCAN+rVV10's own forces, to 0.03 eV/Å unless a doubt says otherwise, by our optimiser, in which a learned potential only chooses the next point. Each energy is then a single point from a fresh start, with its total moment held at a whole number. Where a closed shell on a slab had orbitals that polarise easily, or a narrow gap, a start with opposed moments was tried too, and a triplet if that won, if the gap was narrow or, in r²SCAN+rVV10, if one atom had filled and empty levels close together. A molecule with a small gap was tried at other total moments. Other methods began from r²SCAN+rVV10's moments, and on a slab kept an open shell's total. The lowest state is given, and that search can miss a lower one. The values in HSE06-D3(BJ), rev-vdW-DF2 and RPBE are such single points on r²SCAN+rVV10's structures, and not those methods' own minima or saddles. RPBE has no dispersion term, so can put a state that dispersion binds, as it does a large adsorbed molecule, far too high. Short launches in RPBE start each run, seed its spins, and print the charges of r²SCAN+rVV10's orbitals, which they then hold still. Their energies and forces, of which VASP can warn, aren't used. HSE06's exact exchange is on VASP's coarser grid (PRECFOCK = Fast), which by an estimate puts about 1% of such cases off by 0.02 to 0.05 eV, or over 10% of a small value.", "search": "Paths were searched with the potential PET-MAD (PET-MAD-S 1.6, learned from r²SCAN without spin), with D3(BJ) added. From 2 choices of reacting atoms it relaxed 80 poses with the bonds half made, tried to climb from 14 of them to saddles, and drove the bonds from 10 other starts, and found 10 paths, repeats included. One of the lowest paths was then tried in DFT. A lower path, or another reaction altogether, may exist. Any barrier between the gas and the path's start wasn't searched for in DFT. Beside those counts, a second search from 30 new starts, with another learned potential, offered DFT no further path. The lowest product was also sought by a second search, from new starts.", "clusters": "A value “on a cluster” is the slab's in HSE06-D3(BJ), plus the named method's less HSE06-D3(BJ)'s on H9ClF3Si4, which is cut from each structure around the reacting atoms, with H on its 9 cut bonds. A gas is its own cluster. Those runs are PySCF's, all-electron and scalar-relativistic (X2C), with density fitting and no counterpoise correction. The functionals are in x2c-TZVPPall with added diffuse functions, and the VV10 and rVV10 terms are evaluated on densities that were converged without them. CCSD(T) is on restricted Hartree–Fock orbitals in x2c-TZVPPall, with a frozen core, and without the empty natural orbitals that MP2 and HSE06 hardly fill. MP2 adds those orbitals and the step to x2c-QZVPPall with diffuse functions, without extrapolating. Whatever the cluster leaves out, such as most of a molecule's binding by dispersion, stays the hybrid's. As a test of the cut, the change from r²SCAN+rVV10 to HSE06-D3(BJ) in the reaction energy differs by 0.10 eV between cluster and slab, or 3% of that value. In six steps of deposition, ωB97M-V's values on a cluster lay a mean 0.07 eV (6%) from its values on the whole slab in our DFT code, mostly binding more, and 0.19 eV (25%) for one adsorption.", "zero_point_terms": "They are harmonic, from the vibrations of 8 atoms at and around the reacting bonds, with all the others held. DFT's are from central differences of 0.03 Å, which soften the turning of an X–H, so that a free H₂'s or HF's reads up to about 200i cm⁻¹. "}, "known_errors": ["For five abstractions of H from silanes and germane by H or Br atoms in the gas, whose measured activation energies are 0.03 to 0.22 eV, r²SCAN+rVV10 and HSE06-D3(BJ) gave no barrier, and CCSD(T) on r²SCAN+rVV10's paths was 67% too low, so all missed our mark. These checks, and any counts of repeated searches, are from calculations in our DFT code, another code. The quickest 26 of 28 steps that were searched afresh in both codes had the same sort of outcome, though in one a search found only a part of the path. Their r²SCAN+rVV10 barriers and other energies differed by a mean 0.018 eV (under 2%), and by at most 0.05 eV but for two reaction energies (0.13 and 0.28 eV), whose searches probably found different products. The other 2 weren't compared.", "In a random 44 steps with a whole barrier, a harder search from another seed moved that by a mean 0.04 eV (3%), and lowered no highest saddle by over 0.05 eV, but in two it found only a barrier 0.3 or 0.5 eV (5 or 48%) higher. Of eight with a partial or stray path, it lowered one by 1.05 eV (75% of those barriers' mean). Of 11 with no barrier, it gave a saddle in one. ", "Energies are electronic ones, extrapolated to no smearing, with no zero-point, thermal or entropy terms and no spin–orbit coupling. They hold for this slab and coverage, and the slab's size wasn't varied for this case."], "doubts": ["Semilocal DFT spreads an unpaired electron too widely, which usually lowers a radical's barriers, and can remove them.", "Some of these results are doubtful; see the notes after them."], "reacting_bonds": {"mechanism_searched": "The reacting Si atom takes F from the molecule, whose rest leaves as a radical.", "site_and_mechanism": "directly", "bonds_to_form": ["Si46–F73"], "bonds_to_break": ["F73–Cl72"]}, "outcome": "No barrier was found along this path. DFT followed it downhill to the reacted state. It starts 0.15 eV below the reactants apart, with the gas's nearest atom 3.4 Å from one of the surface's.", "values": [{"quantity": "barrier from the path's start to its end", "definition": "No saddle was found, in r²SCAN+rVV10. The other methods didn't test that.", "eV": {"r²SCAN+rVV10": 0.0}}, {"quantity": "reaction energy", "definition": "The energy of the products apart less that of the reactants apart. It's negative where the step releases energy. The surface after was relaxed from this path's end, and may not be in its lowest form.", "eV": {"r²SCAN+rVV10": -3.73, "CCSD(T) on a cluster": -3.82, "HSE06-D3(BJ)": -3.64, "rev-vdW-DF2": -3.6, "RPBE": -3.58, "ωB97M-V on a cluster": -3.77}, "agreement": "The slab's 3 methods with dispersion agree on the sign, and span 0.13 eV, or 3% of r²SCAN+rVV10's value. RPBE, without dispersion, has the same sign as r²SCAN+rVV10.", "zero_point_term_to_add_eV": {"r²SCAN+rVV10": -0.03}}, {"quantity": "reaction energy before anything leaves, with further reactions", "definition": "The energy of the path's end less that of the reactants apart. It isn't that of the equation as written, since other bonds have changed too (in the path's end, Cl72–F74 parted).", "eV": {"r²SCAN+rVV10": -3.25, "CCSD(T) on a cluster": -3.43, "HSE06-D3(BJ)": -3.27, "rev-vdW-DF2": -3.06, "RPBE": -2.77, "ωB97M-V on a cluster": -3.51}, "agreement": "The slab's 3 methods with dispersion agree on the sign, and span 0.21 eV, or 6% of r²SCAN+rVV10's value. RPBE, without dispersion, has the same sign as r²SCAN+rVV10.", "zero_point_term_to_add_eV": {"r²SCAN+rVV10": -0.02}}, {"quantity": "desorption energy of what leaves, with further reactions", "definition": "The energy of the products apart less that of the path's end. It includes the surface's relaxation afterwards, and no barrier to it was searched for. It isn't that of the equation as written, since other bonds have changed too (in the path's end, Cl72–F74 parted).", "eV": {"r²SCAN+rVV10": -0.49, "CCSD(T) on a cluster": -0.39, "HSE06-D3(BJ)": -0.37, "rev-vdW-DF2": -0.55, "RPBE": -0.81, "ωB97M-V on a cluster": -0.26}, "agreement": "The slab's 3 methods with dispersion agree on the sign, and span 0.18 eV, or 37% of r²SCAN+rVV10's value. RPBE, without dispersion, has the same sign as r²SCAN+rVV10.", "zero_point_term_to_add_eV": {"r²SCAN+rVV10": -0.01}}], "notes": ["A separate search over sites and conformers found no product of this equation alone that lies more than 0.05 eV below this path's."], "states": {"about": "All of these are r²SCAN+rVV10's, unless a key names another method. An atom's number is its place in the cell, and a bonded neighbour is any atom within about 1.3 times the sum of the covalent radii, which at a saddle can be a mere contact. Energies count from the surface before the step, with any arriving gas far away. An atom's moment is that within its Voronoi cell. A slab's gap and edges are those of the whole thin slab at its k-points, surface states and underside included, so they aren't the material's own. Those points omit Γ, so they can overstate even the slab's gap, and serve only to compare states. Where a molecule has no bound empty level, its LUMO is a state of its box. The dipole is the whole cell's, and is positive where its positive end is on top. Bader's charges are left out where their basins were doubtful, and on a slab with covalent bonds between like atoms, where their signs can mislead. Hirshfeld's are on another scale, and are usually several times smaller. ", "in_order": [{"state": "the surface before the step", "is": "a minimum", "bonded_neighbours_Å": {"Si46": "Si45 2.33, Si37 2.33, Si43 2.33"}, "hirshfeld_charges_e": {"Si46": 0.02}, "moments_muB": {"cell": 1.0, "Si46": 0.67}, "gap_eV": {"r²SCAN+rVV10": 1.1, "HSE06-D3(BJ)": 1.49}, "band_edges_from_the_vacuum_eV": {"r²SCAN+rVV10": {"highest_filled": -5.06, "lowest_empty": -3.96}, "HSE06-D3(BJ)": {"highest_filled": -5.3, "lowest_empty": -3.8}}, "dipole_e_Å": -0.01}, {"state": "the arriving gas", "is": "a molecule of ClF₃", "lengths_Å": {"F73–Cl72": 1.72}, "bonded_neighbours_Å": {"Cl72": "F74 1.61, F73 1.72, F75 1.72", "F73": "Cl72 1.72"}, "hirshfeld_charges_e": {"Cl72": 0.46, "F73": -0.2}, "homo_lumo_gap_eV": {"r²SCAN+rVV10": 3.45, "HSE06-D3(BJ)": 5.15}}, {"state": "the path's start", "is": "no minimum, but the point from which DFT's free relaxation began, as the potential's search placed it", "energy_eV": -0.15, "lengths_Å": {"Si46–F73": 3.4, "F73–Cl72": 1.74}}, {"state": "the path's end", "is": "a minimum", "energy_eV": -3.25, "lengths_Å": {"Si46–F73": 1.64, "F73–Cl72": 2.45}, "bonded_neighbours_Å": {"Si46": "F73 1.64, Si37 2.34, Si43 2.34, Si45 2.35", "Cl72": "F75 1.62", "F73": "Si46 1.64"}, "hirshfeld_charges_e": {"Si46": 0.16, "Cl72": 0.28, "F73": -0.17}, "moments_muB": {"cell": 1.0, "F74": 0.59, "Cl72": 0.36}, "gap_eV": {"r²SCAN+rVV10": 0.36, "HSE06-D3(BJ)": 1.09}, "dipole_e_Å": -0.67, "other_bonds_since_the_reactants": "Cl72–F74 parted"}, {"state": "the surface after the step", "is": "a minimum", "lengths_Å": {"Si46–F73": 1.62}, "bonded_neighbours_Å": {"Si46": "F73 1.62, Si37 2.35, Si45 2.35, Si43 2.35", "F73": "Si46 1.62"}, "hirshfeld_charges_e": {"Si46": 0.17, "F73": -0.2}, "gap_eV": {"r²SCAN+rVV10": 1.42, "HSE06-D3(BJ)": 1.84}, "band_edges_from_the_vacuum_eV": {"r²SCAN+rVV10": {"highest_filled": -5.25, "lowest_empty": -3.83}, "HSE06-D3(BJ)": {"highest_filled": -5.5, "lowest_empty": -3.66}}, "dipole_e_Å": -0.13}, {"state": "the leaving gas", "is": "a molecule of ClF₂", "bonded_neighbours_Å": {"Cl72": "F74 1.72, F75 1.72"}, "hirshfeld_charges_e": {"Cl72": 0.3}, "moments_muB": {"molecule": 1.0, "Cl72": 0.53, "F74": 0.24, "F75": 0.24}, "homo_lumo_gap_eV": {"r²SCAN+rVV10": 1.22, "HSE06-D3(BJ)": 2.7}}]}, "structures": {"about": "Positions in Å of the reacting groups and the atoms that hold them, with the vacuum along +z. The minima and saddles are r²SCAN+rVV10's. The slab is periodic in its plane, so two bonded atoms may be printed a cell apart.", "the path's start": "Si37 5.78 5.56 13.78; Si43 1.91 5.56 13.78; Si45 3.85 2.21 13.78; Si46 3.84 4.44 14.44; Cl72 2.98 2.73 18.92; F73 3.53 3.92 17.78; F74 3.53 3.70 20.13; F75 2.47 1.63 20.14", "the path's end": "Si37 5.79 5.56 13.75; Si43 1.91 5.55 13.75; Si45 3.84 2.21 13.78; Si46 3.85 4.45 14.47; Cl72 3.01 3.00 17.82; F73 3.87 4.51 16.10; F74 4.20 3.96 19.26; F75 2.44 1.94 18.90"}, "notes_on_the_results": {"doubts": ["The products apart lie below the path's end, so the surface or the molecule has rearranged, and the desorption energy is no plain binding energy.", "By the path's end, Cl72–F74 parted too. The equation doesn't show that, and the energies include it.", "The relaxation of the leaving gas ran out of steps, with a largest force of 0.06 eV/Å."]}, "run_times": ["search for the step's paths with the learned potential PET-MAD and D3(BJ) (75 atoms): 797 s on 16 vCPUs (AMD EPYC).", "starts for a second search with the learned potential PET-MAD and D3(BJ) (75 atoms): 248 s on 8 vCPUs (AMD EPYC).", "searches for saddles and their ends with a learned potential, and not DFT (75 atoms): 131 s on one shared H100.", "search for the lowest product with the learned potential PET-MAD and D3(BJ) (75 atoms): 125 s on 16 vCPUs (AMD EPYC).", "first guesses at the step's saddles with the learned potential PET-MAD and D3(BJ) (75 atoms): 312 s on 16 vCPUs (AMD EPYC).", "relaxations with a learned potential, and not DFT (72 atoms): 13 s on one shared H100.", "checks of the proposed structures with the learned potential PET-MAD and D3(BJ) (75 atoms): 20 s on 8 vCPUs (AMD EPYC).", "single points of a molecule or a capped cluster in HSE06-D3(BJ), ωB97M-V, r²SCAN+rVV10, in a triple-zeta basis, in PySCF, 5 runs (3 to 17 atoms): 24 to 327 s each on 8 vCPUs (AMD EPYC, Intel Xeon).", "CCSD(T) of a molecule or a capped cluster in a triple-zeta basis, with MP2 in a quadruple-zeta one, in PySCF, 2 runs (13 to 17 atoms): 168 to 5,098 s each on 16 vCPUs (AMD EPYC).", "CCSD(T) of a molecule or a capped cluster in a triple-zeta basis, with MP2 in a quadruple-zeta one, in PySCF, 3 runs (3 to 14 atoms): 34 to 67 s each on 8 vCPUs (AMD EPYC, Intel Xeon)."]}